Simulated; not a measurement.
{"formula": "Ba2Au4In3Sn", "space_group": "P-4m2", "property": "electric field gradients and quadrupole couplings", "method": {"name": "r²SCAN", "program": "dft", "known_error": "These runs use's own PAW data, which differ from the ground state's."}, "notes": ["The gradients are for atoms at rest. Vzz is the tensor's principal value of largest size. A coupling is the size of eQVzz/h, for the isotope's tabulated quadrupole moment Q (Stone, IAEA, INDC(NDS)-0833, 2021). A site's number counts its element's sites in the structure's order.", "Spin–orbit coupling is left out, which can move the gradients at and beside Au, In and Sn. In our tests it moved some heavy elements' by next to nothing, and Bi's in Bi₂Se₃ by over half."], "caution": "Some of these results are doubtful; see the notes after them.", "structure": {"cell": {"a": 4.907, "c": 10.967}, "sites": [["Ba", "2g", 0, 0.5, 0.245], ["Au", "1a", 0, 0, 0], ["Au", "1b", 0.5, 0.5, 0], ["Au", "2g", 0, 0.5, 0.6294], ["In", "1c", 0.5, 0.5, 0.5], ["In", "2g", 0, 0.5, 0.8815], ["Sn", "1d", 0, 0, 0.5]], "relaxed_in": "r²SCAN", "starting_structure": "a calculated one from the Alexandria database"}, "values": {"sites": {"Ba": {"Vzz_1e21_V_per_m2": 1.53, "asymmetry": 0.73, "isotope": "137Ba", "quadrupole_coupling_size_MHz": 8.71, "highest_NQR_line_MHz": 4.73}, "Au1": {"Vzz_1e21_V_per_m2": 10.8, "asymmetry": 0.0, "Vzz_axis": "along c", "isotope": "197Au", "quadrupole_coupling_size_MHz": 143, "highest_NQR_line_MHz": 71.7}, "Au2": {"Vzz_1e21_V_per_m2": 10.5, "asymmetry": 0.0, "Vzz_axis": "along c", "isotope": "197Au", "quadrupole_coupling_size_MHz": 139, "highest_NQR_line_MHz": 69.6}, "Au3": {"Vzz_1e21_V_per_m2": 4.51, "asymmetry": 0.67, "Vzz_axis": "at right angles to c", "isotope": "197Au", "quadrupole_coupling_size_MHz": 59.6, "highest_NQR_line_MHz": 32.0}, "In1": {"Vzz_1e21_V_per_m2": -6.9, "asymmetry": 0.0, "isotope": "115In", "quadrupole_coupling_size_MHz": 129, "highest_NQR_line_MHz": 21.5}, "In2": {"Vzz_1e21_V_per_m2": -2.95, "asymmetry": 0.14, "isotope": "115In", "quadrupole_coupling_size_MHz": 55.1, "highest_NQR_line_MHz": 9.16}, "Sn": {"Vzz_1e21_V_per_m2": -10.3, "asymmetry": 0.0}}}, "ground_state": {"method": "r²SCAN", "program": "dft", "energy_above_hull_meV_per_atom": 14, "magnetic_order": "none"}, "notes_on_the_results": {"notes": ["At Au1, a coarser mesh of k-points changes the gradient by 6%.", "At Au3, a coarser mesh of k-points changes the gradient by 11%.", "By Löwdin's projections in the DFT code, Au1's d orbitals hold 9.67 electrons, and dxy + dx²−y² − (dxz + dyz)/2 − dz² is −0.01, with z along the axis of Vzz; Au2's d orbitals hold 9.67 electrons, and dxy + dx²−y² − (dxz + dyz)/2 − dz² is −0.01, with z along the axis of Vzz; Au3's d orbitals hold 9.63 electrons, and dxy + dx²−y² − (dxz + dyz)/2 − dz² is +0.01, with z along the axis of Vzz. These counts move charge from anions to cations, so they compare only between sites with like neighbours, and to about 0.03 electron. A positive imbalance makes Vzz more positive, but uneven p orbitals, which aren't counted, often outweigh it.", "The gradient at Au1, Au2 and Au3 is less sure than the known error says. Those of linear gold(I) were 11 to 38% too small, and those of square-planar gold(III) up to 1.9 mm/s off, most of all where the measured one is near zero.", "At Ba, In1, In2 and Sn, a coarser mesh of k-points may change the gradient by up to a quarter, or by 0.04 × 10²¹ V/m² where it is small."]}, "run_times": {"this_property": ["r²SCAN single point with electric field gradients (10 atoms, 1,440 k-points): 2.3 min on 4 vCPUs (Intel Xeon).", "r²SCAN single point with electric field gradients on a coarser k-mesh as a check (10 atoms, 648 k-points): 57 s on 4 vCPUs (Intel Xeon).", "r²SCAN single point (10 atoms, 384 k-points): 53 s on 4 vCPUs (AMD EPYC).", "Together these used 17 vCPU-minutes."]}}